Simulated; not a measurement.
{"material": "amorphous SiO₂/largely crystalline HfO₂ with an oxide layer of 50% La and 50% Mg", "family": "dipole layers between amorphous silica and largely crystalline hafnia", "design": {"dopant": "La", "codopant": "Mg", "share": 50}, "added_cations_1e14_per_cm2": {"La": 3.63, "Mg": 3.63}, "method": "Learned potentials made this structure. NEP89 quenched the two films, and PET-MAD relaxed them, and then, with every mass set to 25 u, melted the middle of the stack at 5000 K, held it at 3200 K for 4.5 ps, cooled it to 1400 K in 9 ps and then to 100 K, and relaxed it. r²SCAN at 500 eV (PAW, Γ point, dipole correction) then relaxed it for up to 12 steps, towards 0.12 eV/Å. Atoms tagged 0 stayed where the potentials put them, and those tagged 2 moved as one body. The undoped stacks' and crystalline oxides' values were calculated beforehand in the DFT code, with the same PAW files. A threshold shift is the vacuum step of a blank, which is the same stack with a layer of HfO₂, less this stack's.", "check_against_measurements": "This method missed its check: for six elements, differences between mean shifts were 0.32 V off, where 0.25 was allowed and predicting no change gives 0.44. That supports a large change's direction, and not its size. The other quantities are unchecked.", "limits": "There is no silicon channel, gate metal or fixed charge, and the layer was put at the interface by hand. The potentials have no explicit long-range electrostatics. PET-MAD's energies favour large dipoles more than r²SCAN's do, so it probably exaggerates differences between layers. The slab's free faces can set its gap. The melt's height is fixed by an assumed volume for each oxide, which the added thickness mostly repeats.", "note": "This is one small glass. Its step scatters from glass to glass by 0.6 to 1.2 V, depending on the layer, so only the mean of many is a prediction. A state's shares are as the DFT code divides it among the atoms, and another division would give other shares.", "zero_of_the_shifts": "The blank only adds HfO₂ to HfO₂, which should shift nothing, yet its vacuum step lies 0.26 ± 0.05 V from that of the stack with no layer, for an unknown cause. So the zero of these shifts is unsure by about that much, and those from the blank were mostly more negative than the measured ones.", "threshold_shift_of_all_cells_V": {"mean": -0.512, "standard_error": 0.077, "cells": 128, "mean_from_the_stack_with_no_layer": -0.247}, "r2SCAN": {"vacuum_step_hafnia_less_silica_eV": -1.15, "slab_gap_eV": 3.792, "highest_filled_state_shares": {"Si": 0.01, "O": 0.95, "Hf": 0.01, "La": 0.02, "Mg": 0.01}, "lowest_empty_state_shares": {"Si": 0.0, "O": 0.4, "Hf": 0.6, "La": 0.0, "Mg": 0.0}, "threshold_shift_V": -0.703, "largest_force_left_eV_per_angstrom": 0.113, "dopants": {"La": {"effective_coordination_number": 4.86, "oxygen_bond_angstrom": 2.377, "share_of_its_oxygens_on_Si": 0.63, "share_of_its_oxygens_on_Hf": 0.47}, "Mg": {"effective_coordination_number": 3.83, "oxygen_bond_angstrom": 1.991, "share_of_its_oxygens_on_Si": 0.62, "share_of_its_oxygens_on_Hf": 0.44}}, "Si_O_Si_bridges": 40, "oxygens_on_one_Si": 16, "O_O_bonds": 0}, "structure_from_the_learned_potentials": {"cell_angstrom": [10.5, 10.5, 29.0], "elements": "Si Si Si O O O O O Si O O O O O O O O O Si O Si O O O Si O O O O O Si O Si O O Si Si O Si Si Si O O O Si O O O Si O O Si O Si Si O O O O O O O O Si O O O Si Si O Si Si Hf O O Hf Hf O Hf O O O O O O Hf O Hf O Hf Hf O O Hf Hf O O O O Hf O O Hf O O O O Hf Hf Hf O Hf O O O O O Hf O O O O O Hf O Hf Hf O Hf O O O Hf O Hf O O O O O Hf O O O La La Mg O O Mg La O La O O O Mg O O O O Mg", "tags": "101000110010010110110100101010110101100011110110011011010001100101011000122122212221121222221212122211121121112211112121112121221111222221211121111111111111111111", "positions_angstrom": [[6.934, 0.521, 11.598], [5.356, 6.507, 6.054], [5.434, 1.686, 9.432], [4.18, 5.397, 5.894], [1.628, 4.806, 5.822], [1.114, 8.47, 7.988], [4.758, 2.724, 10.458], [2.991, 4.094, 18.851], [8.049, 5.33, 6.266], [6.78, 2.412, 8.719], [1.946, 2.228, 12.99], [6.089, 2.103, 6.202], [2.906, 4.525, 8.118], [1.98, 4.856, 12.502], [0.042, 10.028, 6.19], [4.947, 4.38, 12.673], [3.7, 7.736, 13.477], [6.75, 5.894, 5.461], [2.812, 5.627, 9.344], [6.241, 0.174, 12.994], [1.043, 8.726, 6.396], [5.561, 7.936, 9.932], [2.514, 9.02, 5.837], [9.442, 9.755, 8.522], [0.566, 1.89, 9.735], [4.476, 9.098, 7.741], [5.991, 0.412, 10.251], [7.927, 3.803, 6.775], [2.66, 10.17, 12.716], [8.487, 1.21, 6.972], [0.893, 4.727, 11.377], [1.735, 1.1, 10.584], [0.017, 8.71, 9.146], [9.93, 4.941, 12.168], [3.513, 2.834, 6.181], [1.66, 0.835, 12.23], [9.75, 10.473, 11.252], [0.571, 7.324, 5.736], [4.574, 1.642, 6.554], [4.758, 7.742, 8.574], [5.012, 4.232, 11.084], [9.626, 1.322, 10.304], [8.224, 9.956, 11.431], [3.724, 5.601, 15.242], [0.358, 5.767, 6.175], [0.658, 3.401, 10.321], [0.259, 9.331, 10.609], [5.62, 6.753, 7.637], [9.351, 6.058, 8.701], [1.392, 5.772, 10.146], [8.84, 5.005, 9.743], [4.083, 9.208, 6.16], [3.917, 5.218, 10.439], [10.426, 7.915, 14.891], [9.804, 0.37, 7.394], [9.575, 7.432, 9.505], [4.896, 7.964, 5.435], [0.142, 5.61, 7.796], [4.504, 1.344, 8.158], [0.092, 0.42, 12.55], [8.179, 5.833, 17.723], [0.369, 1.413, 8.098], [4.37, 0.25, 5.736], [9.056, 5.543, 13.461], [9.456, 5.36, 5.44], [1.229, 8.389, 14.055], [3.315, 7.041, 8.741], [2.758, 8.971, 13.832], [2.419, 2.443, 14.536], [8.207, 6.273, 7.587], [3.06, 4.377, 6.494], [7.349, 2.369, 7.183], [6.515, 7.258, 18.092], [9.844, 4.952, 23.508], [6.348, 7.759, 23.564], [8.157, 9.936, 19.356], [1.098, 8.91, 23.133], [9.846, 10.202, 23.51], [8.095, 3.659, 23.138], [5.862, 7.778, 16.312], [1.096, 7.44, 21.742], [1.094, 4.915, 21.55], [2.845, 4.952, 23.504], [10.05, 3.574, 19.394], [4.042, 2.638, 14.616], [2.846, 1.076, 22.034], [10.177, 8.847, 19.292], [8.098, 8.909, 23.137], [6.343, 2.509, 23.565], [6.345, 1.073, 22.039], [1.096, 3.66, 23.132], [8.094, 2.188, 21.751], [0.755, 5.678, 17.657], [2.847, 6.326, 22.034], [8.236, 4.678, 19.452], [4.604, 10.165, 21.552], [8.205, 0.688, 17.784], [2.847, 7.762, 23.56], [4.601, 4.916, 21.552], [4.596, 3.66, 23.135], [1.024, 1.134, 17.887], [2.589, 6.329, 19.986], [1.161, 10.284, 19.401], [8.097, 7.439, 21.748], [3.338, 9.524, 15.31], [8.065, 6.684, 12.906], [8.095, 4.912, 21.554], [2.946, 0.473, 16.858], [9.872, 7.292, 18.063], [4.114, 3.983, 16.323], [4.599, 7.44, 21.746], [9.844, 1.074, 22.037], [4.968, 10.334, 17.591], [9.654, 3.381, 16.558], [6.109, 3.459, 16.16], [6.302, 0.72, 19.715], [8.095, 10.163, 21.555], [6.2, 1.614, 17.455], [6.345, 4.95, 23.511], [9.802, 0.837, 19.902], [4.118, 2.11, 17.296], [4.978, 5.432, 17.576], [1.094, 10.165, 21.55], [9.682, 2.088, 18.029], [9.849, 7.761, 23.56], [4.684, 9.699, 19.442], [4.6, 8.91, 23.135], [1.094, 2.189, 21.743], [1.219, 4.833, 19.389], [6.534, 8.694, 19.623], [4.52, 7.614, 18.789], [9.817, 6.121, 19.865], [6.347, 6.323, 22.038], [4.597, 2.19, 21.745], [9.845, 6.324, 22.036], [6.346, 10.2, 23.513], [2.847, 10.202, 23.503], [6.434, 5.838, 19.836], [2.844, 2.512, 23.558], [8.185, 8.424, 17.796], [4.333, 5.516, 19.435], [2.982, 0.527, 19.971], [9.846, 2.511, 23.562], [2.486, 9.381, 18.095], [6.274, 2.615, 13.873], [7.297, 6.869, 10.818], [0.45, 4.71, 15.913], [6.627, 0.951, 15.654], [10.153, 6.223, 14.591], [3.511, 5.747, 13.275], [6.926, 9.292, 14.874], [8.243, 4.413, 14.297], [3.521, 7.473, 16.502], [7.562, 3.137, 18.396], [1.919, 1.129, 15.316], [6.485, 4.692, 10.622], [7.966, 3.409, 10.382], [9.088, 8.733, 14.654], [7.414, 2.072, 11.707], [1.997, 3.685, 15.497], [0.377, 7.924, 16.452], [7.912, 4.283, 16.299]]}, "structure_after_r2SCAN": {"cell_angstrom": [10.5, 10.5, 29.0], "elements": "Si Si Si O O O O O Si O O O O O O O O O Si O Si O O O Si O O O O O Si O Si O O Si Si O Si Si Si O O O Si O O O Si O O Si O Si Si O O O O O O O O Si O O O Si Si O Si Si Hf O O Hf Hf O Hf O O O O O O Hf O Hf O Hf Hf O O Hf Hf O O O O Hf O O Hf O O O O Hf Hf Hf O Hf O O O O O Hf O O O O O Hf O Hf Hf O Hf O O O Hf O Hf O O O O O Hf O O O La La Mg O O Mg La O La O O O Mg O O O O Mg", "tags": "101000110010010110110100101010110101100011110110011011010001100101011000122122212221121222221212122211121121112211112121112121221111222221211121111111111111111111", "positions_angstrom": [[6.975, 0.394, 11.501], [5.356, 6.507, 6.054], [5.47, 1.627, 9.407], [4.18, 5.397, 5.894], [1.628, 4.806, 5.822], [1.114, 8.47, 7.988], [4.77, 2.612, 10.46], [3.2, 3.94, 18.275], [8.049, 5.33, 6.266], [6.78, 2.412, 8.719], [2.187, 2.014, 12.87], [6.089, 2.103, 6.202], [2.906, 4.525, 8.118], [1.906, 4.682, 12.517], [0.042, 10.028, 6.19], [4.907, 4.156, 12.673], [3.8, 7.436, 13.319], [6.75, 5.894, 5.461], [2.84, 5.611, 9.354], [6.239, -0.019, 12.852], [1.043, 8.726, 6.396], [5.557, 7.924, 9.935], [2.514, 9.02, 5.837], [9.442, 9.755, 8.522], [0.61, 1.827, 9.72], [4.476, 9.098, 7.741], [6.068, 0.315, 10.135], [7.927, 3.803, 6.775], [2.755, 9.906, 12.511], [8.487, 1.21, 6.972], [0.876, 4.643, 11.336], [1.796, 1.0, 10.492], [0.017, 8.71, 9.146], [9.873, 4.841, 12.07], [3.513, 2.834, 6.181], [1.791, 0.646, 12.123], [9.822, 10.412, 11.27], [0.571, 7.324, 5.736], [4.574, 1.642, 6.554], [4.758, 7.742, 8.574], [5.012, 4.112, 11.086], [9.69, 1.26, 10.334], [8.299, 9.867, 11.413], [3.721, 5.265, 15.204], [0.358, 5.767, 6.175], [0.677, 3.341, 10.273], [0.32, 9.28, 10.604], [5.62, 6.753, 7.637], [9.351, 6.058, 8.701], [1.422, 5.726, 10.165], [8.821, 4.989, 9.712], [4.083, 9.208, 6.16], [3.95, 5.143, 10.432], [10.562, 7.717, 14.725], [9.804, 0.37, 7.394], [9.575, 7.428, 9.504], [4.896, 7.964, 5.435], [0.142, 5.61, 7.796], [4.504, 1.344, 8.158], [0.216, 0.336, 12.54], [8.37, 5.495, 17.519], [0.369, 1.413, 8.098], [4.37, 0.25, 5.736], [9.028, 5.414, 13.389], [9.456, 5.36, 5.44], [1.348, 8.116, 13.835], [3.315, 7.041, 8.741], [2.873, 8.701, 13.623], [2.531, 2.147, 14.45], [8.207, 6.273, 7.587], [3.06, 4.377, 6.494], [7.349, 2.369, 7.183], [6.71, 6.911, 17.823], [10.042, 4.518, 23.267], [6.545, 7.325, 23.323], [8.345, 9.562, 19.112], [1.295, 8.476, 22.892], [10.044, 9.768, 23.268], [8.292, 3.226, 22.896], [6.054, 7.479, 16.069], [1.294, 7.006, 21.501], [1.292, 4.482, 21.309], [3.042, 4.518, 23.263], [10.277, 3.216, 19.124], [4.144, 2.314, 14.619], [3.044, 0.643, 21.793], [10.35, 8.477, 19.088], [8.296, 8.475, 22.896], [6.54, 2.076, 23.324], [6.543, 0.639, 21.798], [1.293, 3.226, 22.891], [8.291, 1.755, 21.51], [0.869, 5.36, 17.388], [3.044, 5.892, 21.793], [8.452, 4.317, 19.233], [4.802, 9.732, 21.31], [8.374, 0.327, 17.563], [3.044, 7.328, 23.318], [4.799, 4.483, 21.311], [4.794, 3.226, 22.893], [1.206, 0.796, 17.686], [2.767, 5.912, 19.758], [1.336, 9.915, 19.171], [8.294, 7.005, 21.507], [3.477, 9.253, 15.085], [8.009, 6.574, 12.912], [8.293, 4.479, 21.313], [3.088, 0.157, 16.657], [10.045, 6.967, 17.824], [4.185, 3.672, 16.325], [4.796, 7.007, 21.505], [10.041, 0.64, 21.796], [5.143, 9.963, 17.349], [9.749, 3.028, 16.337], [6.217, 3.102, 16.11], [6.478, 0.342, 19.501], [8.293, 9.73, 21.313], [6.355, 1.27, 17.275], [6.543, 4.516, 23.27], [9.98, 0.463, 19.663], [4.256, 1.738, 17.198], [5.321, 5.162, 17.361], [1.292, 9.732, 21.309], [9.852, 1.719, 17.784], [10.047, 7.328, 23.319], [4.876, 9.35, 19.2], [4.797, 8.476, 22.894], [1.291, 1.755, 21.502], [1.388, 4.513, 19.081], [6.716, 8.332, 19.366], [4.687, 7.265, 18.575], [10.055, 5.74, 19.625], [6.545, 5.89, 21.797], [4.794, 1.757, 21.504], [10.043, 5.891, 21.795], [6.544, 9.766, 23.272], [3.045, 9.769, 23.262], [6.648, 5.491, 19.627], [3.042, 2.078, 23.317], [8.374, 8.083, 17.544], [4.573, 5.252, 19.178], [3.167, 0.157, 19.736], [10.044, 2.078, 23.32], [2.645, 9.025, 17.867], [6.323, 2.386, 13.807], [7.26, 6.791, 10.793], [0.51, 4.398, 15.659], [6.799, 0.66, 15.468], [10.177, 6.048, 14.47], [3.497, 5.462, 13.253], [7.08, 9.027, 14.653], [8.263, 4.24, 14.2], [3.692, 7.214, 16.272], [7.753, 2.768, 18.249], [2.003, 0.798, 15.136], [6.495, 4.592, 10.675], [8.019, 3.371, 10.417], [9.276, 8.606, 14.477], [7.45, 1.942, 11.648], [2.068, 3.345, 15.426], [0.557, 7.705, 16.271], [8.004, 3.96, 16.173]]}, "run_times": ["melt and quench of 2 cells with the learned potential PET-MAD, 64 runs (162 atoms): 2,331 to 4,431 s each on 4 vCPUs (AMD EPYC, Intel Xeon).", "r²SCAN relaxation, 128 runs (162 atoms): 132 to 919 s each on 16 vCPUs (AMD EPYC, Intel Xeon).", "HSE06 single point, 4 runs (162 atoms): 407 to 680 s each on 16 vCPUs (AMD EPYC, Intel Xeon)."]}